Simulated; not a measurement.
{"formula": "CaGa2VO6", "space_group": "C2/c", "property": "refractive index and optical absorption", "method": {"name": "r²SCAN+U by independent particles, moved to HSE06's gap, without excitons, local fields, phonons or spin–orbit coupling", "program": "dft", "known_error": "We have no test on magnets, and in our tests on 54 other crystals with direct gaps over 1.2 eV, it missed the refractive index measured below the gap by 3% on average."}, "notes": ["In a magnet one shift for all transitions is crude, and those within an ion's own shell, which colour many such crystals, are missing.", "The onsets share the error of HSE06's gap. In our tests on seven magnetic oxides of Ti or V, HSE06's gap was 0.9 to 2.2 eV wider than the measured one.", "The remaining notes are on the crystal's structure and ground state.", "r²SCAN+U can choose the wrong magnetic order, or give one to a crystal that really has none.", "A U can give moments to a compound with one d electron that really has none, as it does the metal SrVO₃, and VO₂, whose ions really pair."], "caution": "The crystal's structure or ground state is in some doubt; see the notes after the results.", "structure": {"cell": {"a": 8.958, "b": 10.802, "c": 5.975, "beta": 115.71}, "sites": [["Ca", "4e", 0, 0.1016, 0.25], ["Ga", "8f", 0.1342, 0.4226, 0.1726], ["V", "4e", 0, 0.8031, 0.25], ["O", "8f", 0.1016, 0.2571, 0.0553], ["O", "8f", 0.1206, 0.4402, 0.4748], ["O", "8f", 0.1272, 0.0826, 0.6885]], "relaxed_in": "r²SCAN+U (U = 1 eV on V)", "starting_structure": "a calculated one from the Alexandria database"}, "values": {"refractive_index_at_long_wavelengths": 1.83, "electronic_permittivity": 3.37, "refractive_index_at_589_nm": 1.87, "refractive_index_at_589_nm_by_polarisation": {"at 8° from a": 1.82, "along b": 1.86, "nearly perpendicular to the ab plane": 1.92}, "birefringence_at_long_wavelengths": 0.098, "birefringence_at_589_nm": 0.104, "abbe_number": 35, "onset_of_direct_absorption_at_1_per_μm_eV": 3.35, "onset_above_band_gap_eV": 0.06, "onset_of_direct_absorption_at_10_per_μm_eV": 5.71, "direct_absorption_at_589_nm_per_μm": 0, "efficiency_of_an_ideal_solar_cell_0.5_μm_thick_by_direct_absorption_percent": 0.7}, "ground_state": {"method": "r²SCAN+U", "program": "dft", "energy_above_hull_meV_per_atom": 89, "magnetic_order": "antiferromagnetic", "kind_of_order_is_decided_in_this_method": false}, "notes_on_the_results": {"notes": ["Every transition is moved up by 1.64 eV, which makes the least direct gap 3.29 eV, as in HSE06. That is also its band gap.", "The transition across r²SCAN+U's least direct gap is forbidden or nearly so: its Kane energy 2|p|²/m is under 0.01 eV. No transition at that point up to 3.0 eV higher has a mean Kane energy of 1 eV.", "Some polarisation reaches 1 per μm at 3.33 eV, and each has done so by 4.07 eV. But they don't all reach it at once until 5.13 eV.", "Up to 10 eV, the mean ε₂, smoothed by 0.1 eV, has peaks of 0.25 at 4.4 eV and 4.0 at 9.1 eV.", "The remaining notes are on the crystal's structure and ground state.", "The magnetic order is undecided, since the lowest states are too close to rank with confidence.", "The gap depends on the order: in r²SCAN+U and on the same k-points, another state, with a net moment of 1.0 μB per formula unit, has a gap that is 0.16 eV narrower."]}, "run_times": {"this_property": ["HSE06 single point with band energies (40 atoms, 20 k-points, bands at 6 k-points, spin-polarised): 95 s on 32 vCPUs (Intel Xeon).", "r²SCAN+U single point with independent-particle optics (40 atoms, 80 k-points, 40-point k-mesh for the optics, 324 bands, k·p interpolation between the k-points, spin-polarised): 3.6 min on 16 vCPUs (AMD EPYC).", "r²SCAN+U single point with independent-particle optics (40 atoms, 80 k-points, 1 k-point for the optics, 96 empty bands, spin-polarised): 2.1 min on 16 vCPUs (AMD EPYC).", "Together these used 2.4 vCPU-hours."]}}